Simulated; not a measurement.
{"step": "CH2CHC* → CHCHC* + H*", "face": "Rh(211)", "about": "Part of a network of reactions for the thermal atomic layer deposition of Rh on itself. The slab was cut from the crystal at rev-vdW-DF2's lattice (a = 3.811 Å), and is 8.4 Å thick, with its lowest 50% of atoms held. It has (111) terraces three atoms wide, between (100) steps. In rev-vdW-DF2's tests of this slab with Cl, CO and an adatom, a finer k-mesh than the energies' moved an energy of adsorption by up to 0.02 eV (1.3%), a wider cell (where the site was the same) by 0.006 eV (0.4%), and more held layers by 0.03 eV (1.7%), where the percentages are of those energies' mean size. The clean slab has no moment in rev-vdW-DF2, but r²SCAN+rVV10 has a magnetic state that is 2 meV an atom lower, which isn't used.", "method": "Plane-wave PAW DFT in our DFT code. rev-vdW-DF2 made the structures and vibrations, from starts that learned potentials proposed, and r²SCAN+rVV10, optB88-vdW and RPBE are single points on those structures. optB88-vdW is close kin to rev-vdW-DF2, so their agreement shows little, and RPBE has no dispersion, so it binds large fragments too weakly. A star marks what is adsorbed. Each fragment is alone in its cell on a clean face, where a film that grows is crowded and rough. Energies are electronic, with no zero-point energy unless they say so. The slab is Rh72, with its lowest 36 atoms held, in a cell of 1.07 nm² by 25 Å, with a dipole correction. Its k-mesh is 2×2 shifted for structures and 3×3 for energies, which are extrapolated from a Gaussian smearing of 0.2 eV. Each energy had a search for lower electronic states. rev-vdW-DF2's also tested for a magnet, and the other methods have spin only where it found one. Wavenumbers are with the slab held still, so by the reduced mass the stretch of a bond to one of its atoms is too low, by up to about half where that atom is much the lighter. Reactants and products are each at their lowest found, and apart, from runs that aren't among those timed here. Atoms count as bonded within 1.22 times the sum of their covalent radii plus 0.1 Å, and hollows of different stacking aren't told apart.", "search": "The learned potential PET-MAD began 18 scans and 40 guesses with the bonds half made, and refined the lowest, which it also tried at 24 other places. Another learned potential climbed from 32 copies of the lowest tops. DFT tried 2 of the lowest paths, and a lower one may exist. Moves between sites and conformers are taken to be faster than the step. One calculator jumped between all these structures, which is the likely cause of any warning on its trajectory's energy.", "known_errors": ["Against 15 barriers of small molecules on Ru, Rh, Ir and NiAl, derived from measurements (three are those of functionals that match molecular beams, one of them RPBE), the mean absolute error was 0.41 eV (46% of the mean size) in rev-vdW-DF2, 0.50 (55%) in r²SCAN+rVV10, 0.35 (39%) in optB88-vdW and 0.16 (18%) in RPBE. On average rev-vdW-DF2 put the 7 from the gas 0.56 eV (77%) too low, the 5 splittings on the surface 0.29 eV (31%) too low and the 3 recombinations 0.28 eV (22%) too high. In rev-vdW-DF2, 29 differences between them of over 0.2 eV (0.87 on average) were 58% off, and 86% had the right sign. So rev-vdW-DF2 missed our pass mark (0.2 eV and 25%, with differences under 50% off and 85% right in sign). RPBE met it. Trends between faces are barely tested. No measured case had a halogen, a precursor or a large ligand, or was on Mo or a silicide.", "A random 162 steps were searched again on PET-MAD alone, about three times as hard and from another seed. In rev-vdW-DF2 its top was over 0.1 eV lower (about 14% of a typical barrier) in 24, and that much higher in 11. Only 10 of the lower ones were converged saddles that lead to the products, and those were at most 0.5 eV lower.", "As a test of the program alone, VASP made r²SCAN+rVV10 single points on the same structures for 1099 steps of smaller fragments without spin. Its barriers differed from our DFT code's by a mean 0.004 eV (0.6% of their mean size), and by at most 0.03."], "outcome": "The top is a saddle that was converged on DFT's forces, with a negative curvature along its mode. DFT relaxations from its two sides gave the structures before and after it. Those could stop at 0.05 eV/Å, so either may be a shelf and no true minimum.", "top_above_the_reactants_eV": {"rev-vdW-DF2": 0.32, "r²SCAN+rVV10": 0.3, "optB88-vdW": 0.38, "RPBE": 0.38, "range": "0.08 eV, 23% of their mean size (0.08 eV without RPBE)"}, "reaction_energy_eV": {"rev-vdW-DF2": -0.27, "r²SCAN+rVV10": -0.34, "optB88-vdW": -0.23, "RPBE": -0.21, "range": "0.13 eV, 50% of their mean size (0.11 eV without RPBE)", "signs": "agree"}, "rates": {"about": "By transition-state theory, at kT/h over the highest in free energy of the top and the two sides, with no tunnelling, diffusion or count of equivalent paths. Where two fragments meet, a constant is per site, and is to be multiplied by both coverages. The adsorbate's atoms vibrate harmonically on a rigid slab, with imaginary modes and those under 50 cm⁻¹ raised to that, which understates the entropy of what is loosely bound.", "°C": [200, 300, 400], "forward": {"rev-vdW-DF2_zero_point_change_to_the_top_eV": -0.12, "rev-vdW-DF2_prefactor_over_the_top_at_300_°C_per_s": "4.7e+12", "log10_rate_constant_per_s": {"rev-vdW-DF2": [10.5, 11.0, 11.3], "r²SCAN+rVV10": [10.7, 11.1, 11.4], "optB88-vdW": [9.9, 10.4, 10.8], "RPBE": [9.9, 10.4, 10.8], "range": [0.8, 0.7, 0.6], "range_without_RPBE": [0.8, 0.7, 0.6]}}, "backward": {"rev-vdW-DF2_zero_point_change_to_the_top_eV": 0.0, "rev-vdW-DF2_prefactor_over_the_top_at_300_°C_per_s": "7.1e+12", "log10_rate_constant_per_s": {"rev-vdW-DF2": [6.6, 7.7, 8.5], "r²SCAN+rVV10": [5.9, 7.2, 8.1], "optB88-vdW": [6.3, 7.5, 8.3], "RPBE": [6.6, 7.7, 8.5], "range": [0.7, 0.5, 0.4], "range_without_RPBE": [0.7, 0.5, 0.4]}}}, "in_rev-vdW-DF2": {"apart": {"CH2CHC*": "C to 3 Rh; C to 2 Rh; C to 1 Rh", "CHCHC*": "C to 3 Rh; C to 1 Rh; C to 2 Rh", "H*": "H to 2 Rh"}, "along_the_path": {"before": {"eV_against_the_top_on_the_structures_mesh": -0.27, "parting_C4–H5_Å": 1.15, "bonded": "C to 3 Rh; C to 1 Rh; C to 2 Rh; H to 1 Rh"}, "top": {"eV_against_the_top_on_the_structures_mesh": 0.0, "parting_C4–H5_Å": 1.57, "bonded": "C to 3 Rh; C to 1 Rh; C to 2 Rh; H to 1 Rh"}, "after": {"eV_against_the_top_on_the_structures_mesh": -0.56, "parting_C4–H5_Å": 2.64, "bonded": "C to 3 Rh; C to 1 Rh; C to 2 Rh; H to 2 Rh"}}, "at_the_top": {"bonds_to_the_slab_Å": {"C1–Rh(s)": [1.97, 2.01, 2.02], "C2–Rh(s)": [2.31], "C4–Rh(s)": [2.05, 2.13], "H5–Rh(s)": [1.62]}, "own_bonds_Å": {"C1–C2": 1.44, "C2–H3": 1.1, "C2–C4": 1.43, "C4–H6": 1.1}, "bader_charge_e": -0.45, "bader_charges_e": {"C1": -0.32, "C2": -0.05, "H3": 0.07, "C4": -0.21, "H5": 0.0, "H6": 0.07}, "work_function_eV": {"clean": 5.15, "with_it": 4.8}, "d_band_centre_of_the_bonded_atoms_when_clean_eV": -1.76, "largest_move_of_a_slab_atom_Å": 0.15, "wavenumbers_cm-1": "807i 255 270 310 381 459 493 520 679 773 891 1019 1132 1193 1317 1850 3012 3028", "structure_Å": "C1 0.00 0.00 0.11; C2 -0.82 -0.34 1.24; H3 -1.09 0.46 1.94; C4 -1.14 -1.70 1.54; H5 0.11 -2.66 1.55; H6 -1.55 -1.95 2.52; Rh(s) -1.25 0.53 -1.38; Rh(s) 0.86 -1.21 -1.25; Rh(s) 1.22 1.37 -0.59; Rh(s) -2.64 -1.21 0.11; Rh(s) -0.52 -3.03 0.11"}}, "run_times": ["a search for a fragment's poses with the learned potential PET-MAD (78 atoms): 464 s on 16 vCPUs (Intel Xeon).", "a search for a step's saddles with the learned potential PET-MAD (78 atoms): 695 s on 16 vCPUs (AMD EPYC).", "rev-vdW-DF2 search for a saddle and its ends in our DFT code, with the learned potential PET-MAD choosing the steps (78 atoms): 839 s on 16 vCPUs (Intel Xeon).", "rev-vdW-DF2 relaxation of a slab in our DFT code (72 atoms): 34 s on 16 vCPUs (AMD EPYC).", "rev-vdW-DF2 single point on a slab in our DFT code, with a search for lower electronic states, 3 runs (72 to 78 atoms): 25 to 674 s each on 16 vCPUs (AMD EPYC, Intel Xeon).", "r²SCAN+rVV10 single point on a slab in our DFT code, with a search for lower electronic states, 2 runs (72 to 78 atoms): 122 to 640 s each on 16 vCPUs (AMD EPYC, Intel Xeon).", "optB88-vdW single point on a slab in our DFT code, with a search for lower electronic states, 2 runs (72 to 78 atoms): 38 to 181 s each on 16 vCPUs (AMD EPYC, Intel Xeon).", "RPBE single point on a slab in our DFT code, with a search for lower electronic states, 2 runs (72 to 78 atoms): 29 to 43 s each on 16 vCPUs (AMD EPYC).", "searches for saddles and their ends with a learned potential, and not DFT (78 atoms): 17 s on one shared H100.", "rev-vdW-DF2 force constants of an adsorbate by finite differences in our DFT code (78 atoms): 716 s on 16 vCPUs (AMD EPYC)."]}